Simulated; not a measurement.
{"formula": "C14H9BrN2O2", "space_group": "P2_1", "property": "electric field gradients and quadrupole couplings", "method": {"name": "r²SCAN+rVV10", "program": "dft", "known_error": "In our tests on 74 crystals, 83 quadrupole couplings of various elements lay typically 10% from the measured ones, and within 25% four times in five, though small ones can be far off."}, "notes": ["The gradients are for atoms at rest. Vzz is the tensor's principal value of largest size. A coupling is the size of eQVzz/h, for the isotope's tabulated quadrupole moment Q (Stone, IAEA, INDC(NDS)-0833, 2021). A site's number counts its element's sites in the structure's order.", "Our tests had no ²H, and no ¹⁴N in a molecule. Where water or a CH₃, NH₃ or NH₄ group turns, a measured coupling is an average, and can be far smaller.", "The remaining notes are on the crystal's structure and ground state.", "In a crystal of molecules, the gap in r²SCAN+rVV10 was typically 35 to 45% narrower than by G₀W₀ in our tests."], "caution": "Some of these results are doubtful; see the notes after them.", "structure": {"cell": {"a": 6.255, "b": 4.985, "c": 19.01, "beta": 97.92}, "sites": [["C", "2a", 0.0076, 0.0222, 0.3725], ["C", "2a", 0.0235, 0.882, 0.8001], ["C", "2a", 0.0377, 0.1934, 0.7264], ["C", "2a", 0.0466, 0.7992, 0.0817], ["C", "2a", 0.0689, 0.6742, 0.8524], ["C", "2a", 0.0934, 0, 0.1315], ["C", "2a", 0.0753, 0.7198, 0.5876], ["C", "2a", 0.1239, 0.4002, 0.6841], ["C", "2a", 0.164, 0.2737, 0.9532], ["C", "2a", 0.2827, 0.6443, 0.887], ["C", "2a", 0.291, 0.792, 0.6046], ["C", "2a", 0.3269, 0.443, 0.938], ["C", "2a", 0.34, 0.4756, 0.6998], ["C", "2a", 0.4244, 0.6724, 0.66], ["H", "2a", -0.0261, 0.8142, 0.5437], ["H", "2a", 0.1741, 0.9589, 0.386], ["H", "2a", 0.1714, 0.6621, 0.0699], ["H", "2a", 0.2, 0.1183, 0.9929], ["H", "2a", 0.2559, 0.0271, 0.1586], ["H", "2a", 0.3891, 0.9281, 0.8345], ["H", "2a", 0.4434, 0.3772, 0.7424], ["H", "2a", 0.4087, 0.2324, 0.3279], ["H", "2a", 0.4903, 0.4208, 0.965], ["O", "2a", 0.1791, 0.4273, 0.2304], ["O", "2a", 0.445, 0.8027, 0.8731], ["N", "2a", 0.169, 0.6362, 0.2797], ["N", "2a", 0.1633, 0.0412, 0.7761], ["Br", "2a", 0.4075, 1.0599, 0.5499]], "relaxed_in": "r²SCAN+rVV10", "starting_structure": "a measured one from the Crystallography Open Database"}, "values": {"sites": {"C1": {"Vzz_1e21_V_per_m2": 3.07, "asymmetry": 0.1}, "C2": {"Vzz_1e21_V_per_m2": -3.29, "asymmetry": 0.06}, "C3": {"Vzz_1e21_V_per_m2": -2.31, "asymmetry": 0.85}, "C4": {"Vzz_1e21_V_per_m2": 2.38, "asymmetry": 0.08}, "C5": {"Vzz_1e21_V_per_m2": -1.22, "asymmetry": 0.28}, "C6": {"Vzz_1e21_V_per_m2": 3.2, "asymmetry": 0.29}, "C7": {"Vzz_1e21_V_per_m2": 2.68, "asymmetry": 0.22}, "C8": {"Vzz_1e21_V_per_m2": 1.93, "asymmetry": 0.92}, "C9": {"Vzz_1e21_V_per_m2": 3.53, "asymmetry": 0.02}, "C10": {"Vzz_1e21_V_per_m2": -3.44, "asymmetry": 0.23}, "C11": {"Vzz_1e21_V_per_m2": -3.56, "asymmetry": 0.43}, "C12": {"Vzz_1e21_V_per_m2": 1.99, "asymmetry": 0.38}, "C13": {"Vzz_1e21_V_per_m2": 3.11, "asymmetry": 0.08}, "C14": {"Vzz_1e21_V_per_m2": 2.74, "asymmetry": 0.24}, "H1": {"Vzz_1e21_V_per_m2": 2.85, "asymmetry": 0.07, "isotope": "2H", "quadrupole_coupling_size_MHz": 0.197, "highest_NQR_line_MHz": 0.151}, "H2": {"Vzz_1e21_V_per_m2": 2.82, "asymmetry": 0.05, "isotope": "2H", "quadrupole_coupling_size_MHz": 0.195, "highest_NQR_line_MHz": 0.149}, "H3": {"Vzz_1e21_V_per_m2": 2.86, "asymmetry": 0.07, "isotope": "2H", "quadrupole_coupling_size_MHz": 0.198, "highest_NQR_line_MHz": 0.152}, "H4": {"Vzz_1e21_V_per_m2": 2.88, "asymmetry": 0.05, "isotope": "2H", "quadrupole_coupling_size_MHz": 0.199, "highest_NQR_line_MHz": 0.152}, "H5": {"Vzz_1e21_V_per_m2": 2.85, "asymmetry": 0.08, "isotope": "2H", "quadrupole_coupling_size_MHz": 0.197, "highest_NQR_line_MHz": 0.152}, "H6": {"Vzz_1e21_V_per_m2": 2.98, "asymmetry": 0.19, "isotope": "2H", "quadrupole_coupling_size_MHz": 0.206, "highest_NQR_line_MHz": 0.164}, "H7": {"Vzz_1e21_V_per_m2": 2.89, "asymmetry": 0.06, "isotope": "2H", "quadrupole_coupling_size_MHz": 0.2, "highest_NQR_line_MHz": 0.153}, "H8": {"Vzz_1e21_V_per_m2": 2.9, "asymmetry": 0.06, "isotope": "2H", "quadrupole_coupling_size_MHz": 0.2, "highest_NQR_line_MHz": 0.153}, "H9": {"Vzz_1e21_V_per_m2": 2.92, "asymmetry": 0.07, "isotope": "2H", "quadrupole_coupling_size_MHz": 0.201, "highest_NQR_line_MHz": 0.155}, "O1": {"Vzz_1e21_V_per_m2": 16.9, "asymmetry": 0.28, "isotope": "17O", "quadrupole_coupling_size_MHz": 10.5, "highest_NQR_line_MHz": 3.09}, "O2": {"Vzz_1e21_V_per_m2": 14.3, "asymmetry": 0.56, "isotope": "17O", "quadrupole_coupling_size_MHz": 8.88, "highest_NQR_line_MHz": 2.53}, "N1": {"Vzz_1e21_V_per_m2": 12.5, "asymmetry": 0.6, "isotope": "14N", "quadrupole_coupling_size_MHz": 6.18, "highest_NQR_line_MHz": 5.56}, "N2": {"Vzz_1e21_V_per_m2": -6.49, "asymmetry": 0.4, "isotope": "14N", "quadrupole_coupling_size_MHz": 3.21, "highest_NQR_line_MHz": 2.73}, "Br": {"Vzz_1e21_V_per_m2": 73.8, "asymmetry": 0.12, "Vzz_axis": "towards a neighbouring C", "isotope": "79Br", "quadrupole_coupling_size_MHz": 551, "highest_NQR_line_MHz": 276}}}, "ground_state": {"method": "r²SCAN+rVV10", "program": "dft", "energy_above_hull_meV_per_atom": 322, "magnetic_order": "none"}, "notes_on_the_results": {"notes": ["Among the atoms of Br, Vzz lies along 2 different directions.", "By Löwdin's projections, Br's p orbital along the axis of Vzz holds 1.20 electrons, and the two across it 1.94 each on average. These counts move charge from anions to cations, so they compare only between sites with like neighbours, and to about 0.03 electron. In our tests such counts followed large changes of a gradient, but not always those of about 10%.", "Where the asymmetry is near 1, Vzz's sign and axis say little.", "The remaining notes are on the crystal's structure and ground state.", "Its volume ends 7% smaller than in the measured structure from which it began. The calculation leaves out thermal and zero-point expansion."]}, "run_times": {"this_property": ["r²SCAN+rVV10 single point with electric field gradients (56 atoms, 72 k-points): 31 s on 16 vCPUs (AMD EPYC).", "r²SCAN+rVV10 single point (56 atoms, 72 k-points): 48 s on 16 vCPUs (AMD EPYC).", "Together these used 21 vCPU-minutes."]}}